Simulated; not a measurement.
{"fragment": "CH2CCHCCH2", "formula": "C5H5", "face": "ScSi(010)", "about": "Part of a network of reactions for the thermal atomic layer deposition of ScSi on itself. The slab was cut from the crystal at rev-vdW-DF2's lattice (a = 3.975, b = 9.870, c = 3.658 Å), and is 7.6 Å thick, with its lowest 50% of atoms held and Sc and Si outermost. In rev-vdW-DF2 it had the lowest surface energy of 26 endings of 9 low-index faces that aren't polar, each in its smallest cell, at chemical potentials midway between those of the film's equilibria with its two neighbouring solids. In rev-vdW-DF2's tests of this slab with Cl, CO and an adatom, a finer k-mesh than the energies' moved an energy of adsorption by up to 0.01 eV (0.6%), a wider cell (where the site was the same) by 0.007 eV (0.3%), and more held layers by 0.02 eV (1.1%), where the percentages are of those energies' mean size. Its low work function can bring the program's warning of density in the vacuum, but 7.5 Å more vacuum moved the energies of HN(CH₃)₂, CH₃ and Br by at most 0.001 eV (0.1% of their binding).", "method": "Plane-wave PAW DFT. rev-vdW-DF2 made the structures and vibrations, from starts that learned potentials proposed, and r²SCAN+rVV10, optB88-vdW and RPBE are single points on those structures. optB88-vdW is close kin to rev-vdW-DF2, so their agreement shows little, and RPBE has no dispersion, so it binds large fragments too weakly. A star marks what is adsorbed. Each fragment is alone in its cell on a clean face, where a film that grows is crowded and rough. Energies are electronic, with no zero-point energy unless they say so. The slab is Sc32Si32, with its lowest 32 atoms held, in a cell of 1.16 nm² by 25 Å, with a dipole correction. Its k-mesh is 2×2 shifted for structures and 3×3 for energies, which are extrapolated from a Gaussian smearing of 0.2 eV. Each energy had a search for lower electronic states. rev-vdW-DF2's also tested for a magnet, and the other methods have spin only where it found one. Free molecules and solids were relaxed in rev-vdW-DF2 too, in cells and meshes of their own, and each method has one cutoff for them and the slab. Atoms count as bonded within 1.22 times the sum of their covalent radii plus 0.1 Å, and hollows of different stacking aren't told apart. Wavenumbers are with the slab held still, so by the reduced mass the stretch of a bond to one of its atoms is too low, by up to about half where that atom is much the lighter.", "search": "The learned potential PET-MAD relaxed 112 starts, which were made by docking it at random sites. It then tried 96 changes to the lowest. Another learned potential relaxed 144 more starts. DFT relaxed 5 of the proposed structures.", "known_errors": ["Against 9 binding energies of H, O and small molecules on Ru, Rh and Ir, derived from measurements, the mean absolute error was 0.33 eV (29% of the mean size) in rev-vdW-DF2, 0.49 (43%) in r²SCAN+rVV10, 0.33 (29%) in optB88-vdW and 0.29 (25%) in RPBE. In rev-vdW-DF2, all of them were too strong. RPBE's error is mostly that of NH₃ and two alkanes, which it binds too weakly or not at all. In rev-vdW-DF2, 7 differences between them of over 0.2 eV (0.61 on average) were 25% off, and 100% had the right sign. So rev-vdW-DF2 missed our pass mark (0.2 eV and 25%, with differences under 50% off and 85% right in sign). Trends between faces are barely tested. No measured case had a halogen, a precursor or a large ligand, or was on Mo or a compound.", "A random 75 early fragments were searched again, about three times as hard and from another seed. In rev-vdW-DF2 that found a state over 0.1 eV lower (3% of a mean formation energy) in 6 of them, by at most 0.8 eV. The larger ones among them had had about 50 to 65 starts on PET-MAD, where later ones have 112."], "first_starts_that_became_something_else_on_PET-MAD": {"cyclo[C(CH2)C(CH2)CH]*": 1}, "formation_energy_eV": {"reaction": "5 CH4(g) → CH2CCHCCH2* + 7.5 H2(g)", "rev-vdW-DF2": 5.25, "r²SCAN+rVV10": 5.96, "optB88-vdW": 5.19, "RPBE": 7.02, "range": "1.83 eV, 31% of their mean size (0.77 eV without RPBE)", "signs": "agree"}, "in_rev-vdW-DF2": {"bonded": "C to 2 Sc (×3); C to 2 Sc and 1 Si (×2)", "bonds_to_the_slab_Å": {"C1–Sc(s)": [2.55, 2.56], "C4–Si(s)": [1.89], "C4–Sc(s)": [2.44, 2.44], "C5–Sc(s)": [2.44, 2.44], "C7–Si(s)": [1.89], "C7–Sc(s)": [2.44, 2.44], "C8–Sc(s)": [2.55, 2.56]}, "own_bonds_Å": {"C1–C4": 1.53, "C4–C5": 1.47, "C5–C7": 1.47, "C7–C8": 1.53}, "bader_charge_e": -3.48, "bader_charges_e": {"C1": -0.47, "C4": -1.03, "C5": -0.29, "C7": -1.03, "C8": -0.47}, "work_function_eV": {"clean": 2.93, "with_it": 3.18}, "d_band_centre_of_the_bonded_atoms_when_clean_eV": 1.38, "largest_move_of_a_slab_atom_Å": 0.39, "wavenumbers_cm-1": "171 175 189 197 204 307 319 323 365 369 412 471 555 799 893 900 956 1012 1014 1053 1086 1137 1261 1355 1355 2757 2758 2787 2787 2957", "poses_and_their_eV_above_it_on_the_structures_mesh": [["C to 2 Sc (×3); C to 2 Sc and 1 Si (×2)", 0.0], ["C to 1 Sc (×3); H to 1 Sc (×2); C to 2 Sc (×2)", 0.03], ["C to 1 Sc (×2); C to 2 Sc (×2); C to 2 Sc and 1 Si; H to 2 Sc", 0.27], ["C to 2 Sc (×2); H to 1 Sc; C to 2 Sc and 1 Si; C to 1 Sc (×2)", 0.27], ["C to 1 Sc (×2); C to 2 Sc (×2)", 0.5]], "structure_Å": "C1 0.00 0.00 1.71; H2 -0.72 -0.54 2.37; H3 0.47 0.75 2.39; C4 1.01 -0.93 1.05; C5 1.98 -1.82 1.69; H6 1.98 -1.82 2.79; C7 2.95 -2.71 1.05; C8 3.96 -3.65 1.71; H9 3.49 -4.41 2.38; H10 4.67 -3.12 2.39; Sc(s) 0.27 2.00 0.14; Sc(s) -1.97 -0.43 0.14; Si(s) 0.64 -0.58 -0.77; Sc(s) 0.77 -3.15 0.04; Sc(s) 3.20 -0.50 0.04; Si(s) 3.33 -3.06 -0.77; Sc(s) 5.93 -3.21 0.14; Sc(s) 3.69 -5.64 0.14"}, "run_times": ["a search for a fragment's poses with the learned potential PET-MAD (74 atoms): 633 s on 16 vCPUs (AMD EPYC).", "relaxations with a learned potential, and not DFT (74 atoms): 28 s on one shared H100.", "rev-vdW-DF2 relaxation of a slab, 6 runs (64 to 74 atoms): 50 to 412 s each on 16 vCPUs (AMD EPYC, Intel Xeon).", "rev-vdW-DF2 single point on a slab, with a search for lower electronic states, 4 runs (64 to 74 atoms): 26 to 427 s each on 16 vCPUs (AMD EPYC, Intel Xeon).", "r²SCAN+rVV10 single point on a slab, with a search for lower electronic states, 2 runs (64 to 74 atoms): 99 to 161 s each on 16 vCPUs (AMD EPYC, Intel Xeon).", "optB88-vdW single point on a slab, with a search for lower electronic states, 2 runs (64 to 74 atoms): 34 to 55 s each on 16 vCPUs (AMD EPYC, Intel Xeon).", "RPBE single point on a slab, with a search for lower electronic states, 2 runs (64 to 74 atoms): 34 to 48 s each on 16 vCPUs (AMD EPYC, Intel Xeon).", "rev-vdW-DF2 force constants of an adsorbate by finite differences in the DFT code, 2 runs (74 atoms): 434 to 703 s each on 16 vCPUs (Intel Xeon)."]}